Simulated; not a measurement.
{"formula": "CoSb3", "space_group": "Im-3", "property": "sound speeds, the Debye temperature, and rough estimates of the thermal conductivity", "method": {"name": "Christoffel's equation for sound, starting from the crystal as relaxed in vdW-DF-cx", "program": "VASP 6.6.1", "run_in": "vdW-DF-cx", "by_quantity": ["Debye temperature, longitudinal speed of sound, transverse speed of sound: vdW-DF-cx, from the elastic constants"], "in_general": "The elastic constants, from strained cells in the ground state's own method, give the speeds and the Debye temperature. Cahill's model gives the conductivity of a glass, and Slack's formula a rough one for the crystal, with no scattering calculated and the anharmonicity guessed from Poisson's ratio. In our test on 51 measured crystals, with r²SCAN's elastic constants, Slack's was typically off by a factor of 2.6, either way. The ground state's own program gives the stresses. Our own scripts fit the elastic constants to them, and apply the published formulas."}, "values": {"longitudinal_sound_speed_of_a_polycrystal_in_km/s": 4.78, "shear_sound_speed_of_a_polycrystal_in_km/s": 2.83, "Debye_mean_of_the_sound_speeds_in_km/s": 3.13, "highest_sound_speed_in_any_direction_in_km/s": 5.09, "lowest_sound_speed_in_any_direction_in_km/s": 2.61, "acoustic_impedance_of_a_polycrystal_in_MRayl": 36.8, "Debye_temperature_from_the_elastic_constants_in_K": 328, "least_lattice_thermal_conductivity_at_300_K_by_Cahill's_model_in_W/(m_K)": 0.67, "lattice_thermal_conductivity_at_300_K_by_Slack's_formula_in_W/(m_K)": 9.1}, "structure": {"cell": {"a": 9.016}, "sites": [["Co", "8c", 0.25, 0.25, 0.25], ["Sb", "24g", 0, 0.1594, 0.3331]], "relaxed_in": "vdW-DF-cx", "starting_structure": "a measured one from the Crystallography Open Database"}, "notes_on_the_results": {"notes": ["Sound, from the elastic constants by VASP's vdW-DF-cx: in a polycrystal 4.78 km/s lengthwise and 2.83 in shear, from a bulk modulus of 93.5 GPa, a shear modulus of 61.8 GPa and a density of 7.69 g/cm³. Its acoustic impedance is 36.8 MRayl.", "The three waves' speeds in km/s are 5.09, 2.61 and 2.61 along a. Over all directions they range from 2.61 to 5.09.", "Debye temperature: 328 K, from a mean speed of 3.13 km/s, which is over the single crystal's directions and weights the slowest waves most.", "Cahill's model gives 0.67 W/(m K) at 300 K for the conductivity that its lattice would have as a glass, which is roughly the least that it could have.", "Slack's formula gives 9.1 W/(m K) at 300 K, for 16 atoms in the primitive cell and a Grüneisen parameter of 1.41, which is only guessed from Poisson's ratio, 0.23. No scattering of phonons was calculated."]}, "run_times": {"this_calculation": ["The learned potential PET-OMat, finite-difference Hessian to precondition DFT's relaxation, 2 runs (16 atoms): 10 s each on 4 vCPUs (AMD EPYC).", "VASP, vdW-DF-cx relaxation in a fixed cell for the elastic constants, 2 runs (16 atoms, 8×8×8 k-mesh): 50 min (3 steps) and 61 min (5 steps) on 32 vCPUs (Intel Xeon).", "Together these used 59 vCPU-hours."]}}